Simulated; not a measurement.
{"subject": "Diffusion of one Pt adatom on Al(111)", "series": ["Adatoms on Al(111), in which the adatom changes", "Pt adatoms on metals' close-packed faces, in which the substrate's metal changes"], "substrate": "The cell has Al₆₄ and one adatom, in 11.28 × 11.28 Å at 60°, and is 22.4 Å high. It was cut from the fcc crystal (a = 3.990 Å in r²SCAN+rVV10), with close-packed rows along x, and its lowest 32 atoms are held. The clean slab was relaxed in each semilocal method, also from one random shake, which found nothing lower by over 0.02 eV. No other reconstruction was tried, whatever the real face does.", "method": {"r²SCAN+rVV10": "Plane-wave PAW in the DFT code, with a cutoff of 570 eV (the middle of a smooth one), 3 × 3 k-points centred on Γ, Gaussian smearing of 0.15 eV extrapolated to zero, and a dipole correction. Sites and saddles were run without spin, unless a test of each found a lower magnetic state. Each site and saddle is converged to 0.03 eV/Å on DFT's own forces, and each saddle's DFT curvature along its path is negative or nearly zero, unless a doubt says otherwise. Forces had an SCF tolerance of 1e-6 eV an atom, which is looser than the default. Each energy had the default, and the program's search for lower electronic states.", "PBEsol": "Converged in the same way at its own lattice constant (+0.6%), with a cutoff of 420 eV. Its points began at r²SCAN+rVV10's, and it had no search of its own for other sites or paths.", "RPBE": "Converged in the same way at its own lattice constant (+1.9%), with a cutoff of 420 eV. Its points began at r²SCAN+rVV10's, and it had no search of its own for other sites or paths.", "search": "The learned potential PET-MAD-S v1.6.0, corrected to this case's 22 r²SCAN+rVV10 points, proposed the structures. From 6 unlike places it found 3 sites and traced 4 paths between sites, and 6 exchanges with one surface atom, of which DFT followed the lowest if it came within about 0.6 eV of the hops. Every energy here is DFT's, but which sites a saddle joins, and the stability of each point in other directions, rest on that corrected potential.", "left_out": "The energies have no zero-point or thermal part, and no spin–orbit coupling. The cell is neutral, and the surface has no defects but those named."}, "known_errors": ["Against 87 measured barriers on flat faces, mostly of metals, r²SCAN+rVV10's median error is 26% (0.08 eV), more often too high than too low, which misses our mark of 20%. Between cases that share an adatom or a substrate and differ by over 0.1 eV, it has the right order in 169 of 186 pairs, with a mean error of 47% of the mean difference. The measurements have errors too, and those of different laboratories sometimes differ severalfold. On the 67 that all three have, the median errors are 25% in r²SCAN+rVV10, 26% in PBEsol and 19% in RPBE.", "Against 26 measured adsorption energies of metal atoms, nearly all on metals, r²SCAN+rVV10's median error is 26% (0.53 eV; always guessing the measured median gives 15%), and it binds too strongly in 21. That misses our mark of 10%.", "A harder search from other starts, begun on another potential, was made for 24 random cases of this sort. It changed none of 31 barriers by over 0.03 eV, and 2 more had a value in only one of the searches. Rearranged structures are only met by chance, and it met one over 0.1 eV below the usual search's lowest in 1 of those cases. In one its lowest site was 1.6 eV (20%) higher.", "In 15 random cases on flat metals, two more layers with a finer k-mesh and more vacuum changed barriers by a mean of 0.01 eV (2% of their mean size) and at most 0.03 eV, and adsorption energies by a mean of 0.04 eV (1% or less of their mean size) and at most 0.14 eV. In 1 case the larger cell gave no barrier. In one more the two cells' lowest sites were unlike structures, 2.8 eV apart.", "In 11 random cases on flat metals, a wider cell changed barriers by a mean of 0.01 eV (3% of their mean size) and at most 0.07 eV, and adsorption energies by a mean of 0.04 eV (1% of their mean size) and at most 0.11 eV. In one more the two cells' lowest sites were unlike structures, 1.1 eV apart."], "meanings": "An adsorption energy is from the clean slab and the free atom, and is negative where the atom binds. A barrier for hopping is the highest saddle on the lowest route that was found from the adatom's lowest site to a copy of it, less that site's energy. A structure counts as rearranged, and not as a site, if an atom of the slab has left its place, or if the adatom lies over 2 Å below where it would touch the slab from above (by covalent radii). In an exchange the adatom takes a surface atom's place, and that atom becomes the adatom. Its barrier also counts from the lowest site.", "energies_eV": {"barrier for hopping, in the easiest direction": {"r²SCAN+rVV10": 0.097, "PBEsol": 0.067, "RPBE": 0.102}, "barrier for exchange with a surface atom": {"r²SCAN+rVV10": 0.547, "PBEsol": 0.427, "RPBE": 0.462}, "adsorption energy": {"r²SCAN+rVV10": -6.418, "PBEsol": -6.728, "RPBE": -5.637}}, "agreement_between_methods": ["The barrier for hopping spans 0.035 eV among these 3 methods, or 39% of their mean size.", "The adsorption energy spans 1.091 eV among these 3 methods, or 17% of their mean size.", "Of the easiest hop and exchange, the easiest hop is lower in r²SCAN+rVV10, PBEsol and RPBE.", "They agree on the sign of each energy that more than one of them gives."], "rates_per_second": {"about": "At 25, 100, 250 and 400 °C, for crossing one copy of that saddle from the site that its barrier counts from, by transition-state theory with no tunnelling or recrossing. Every method takes r²SCAN+rVV10's prefactors, which treat the adatom alone, on a held slab, as a quantum harmonic oscillator. The prefactors haven't been checked against measurements, and an error of 0.1 eV in a barrier changes a rate 49-fold at 25 °C and 5.6-fold at 400 °C.", "hopping, in the easiest direction": {"prefactor": "2.5e12, 2.5e12, 2.5e12, 2.5e12 (from vibrations of 2.8, 2.8 and 4.1 THz at the site, and 3.4 and 4.0 THz across the saddle)", "note": "The barrier is under 3 kT from 25 °C in PBEsol, and from 250 °C in r²SCAN+rVV10 and RPBE. The motion is then no longer by separate hops, and the rate is only a scale.", "r²SCAN+rVV10": "5.7e10, 1.2e11, 2.9e11, 4.6e11", "PBEsol": "1.8e11, 3.1e11, 5.6e11, 7.8e11", "RPBE": "4.7e10, 1.0e11, 2.6e11, 4.2e11", "fastest_over_slowest": "3.9, 3, 2.2, 1.8"}, "exchange with a surface atom": {"prefactor": "2.5e12, 2.5e12, 2.5e12, 2.5e12 (assumed to be that for hopping in the easiest direction, so these rates may be tenfold off or more)", "r²SCAN+rVV10": "1.4e3, 1.0e5, 1.3e7, 2.0e8", "PBEsol": "1.5e5, 4.2e6, 1.9e8, 1.6e9", "RPBE": "3.8e4, 1.4e6, 8.7e7, 8.6e8", "fastest_over_slowest": "1.1e2, 42, 14, 7.9"}}, "routes_in_r²SCAN+rVV10": {"barrier for hopping, in the easiest direction": "Routes of this height span the whole plane. On the corrected potential one of them has 4 moves, of 0.8, 0.9, 0.9 and 0.8 Å, and advances by (-1.4, -2.5) Å.", "barrier for exchange with a surface atom": "On the corrected potential the Al atom that is pushed out ends 1.7 Å from where the adatom was."}, "sites_and_saddles_in_r²SCAN+rVV10": {"lowest site": {"place": "an fcc hollow (above no atom of the second layer)", "nearest_neighbours_A": "3 Al at 2.36", "height_over_the_clean_slab's_outermost_atom_A": 1.62, "most_displaced_atom_of_the_slab": "Al, by 0.15 Å", "adatom's_Hirshfeld_moment_muB": 0.0, "change_in_the_work_function_eV": 0.04, "atoms_around_the_adatom_A": "Pt 0.00 0.00 0.00; Al 0.00 1.77 -1.56; Al 1.53 -0.89 -1.56; Al -1.53 -0.88 -1.56; Al 2.84 1.64 -1.63; Al -2.85 1.64 -1.63; Al 0.00 -3.29 -1.63"}, "saddle of the hop": {"energy_over_the_lowest_site_eV": 0.097, "place": "0.3 Å from an hcp hollow (above an atom of the second layer)", "nearest_neighbours_A": "1 Al at 2.32, 1 Al at 2.33, 1 Al at 2.40", "height_over_the_clean_slab's_outermost_atom_A": 1.51, "most_displaced_atom_of_the_slab": "Al, by 0.25 Å", "adatom's_Hirshfeld_moment_muB": 0.0, "change_in_the_work_function_eV": 0.1, "adatom's_rough_share_of_the_motion_along_the_path": 0.5, "atoms_around_the_adatom_A": "Pt 0.00 0.00 0.00; Al -1.65 0.53 -1.55; Al 1.65 0.53 -1.55; Al 0.00 -1.99 -1.36; Al 0.00 2.84 -1.36; Al 2.88 -1.99 -1.50; Al -2.88 -1.99 -1.50; Al 0.00 -0.34 -3.80"}, "saddle of the exchange": {"energy_over_the_lowest_site_eV": 0.547, "nearest_neighbours_A": "1 Al at 2.31, 1 Al at 2.33, 1 Al at 2.43, 1 Al at 2.63", "height_over_the_clean_slab's_outermost_atom_A": 1.36, "most_displaced_atom_of_the_slab": "Al, by 1.53 Å, with its neighbours 1 Pt at 2.31, 1 Al at 2.53 Å", "adatom's_Hirshfeld_moment_muB": 0.0, "change_in_the_work_function_eV": 0.18, "adatom's_rough_share_of_the_motion_along_the_path": 0.29, "atoms_around_the_adatom_A": "Pt 0.00 0.00 0.00; Al 0.65 -2.21 -0.10; Al -1.16 1.34 -1.51; Al 1.80 1.05 -1.24; Al -2.01 -1.29 -1.10; Al 0.41 0.23 -3.66; Al 3.24 -1.47 -1.31; Al 0.44 3.60 -1.37"}, "end of the exchange": {"energy_over_the_lowest_site_eV": -0.825, "nearest_neighbours_A": "1 Al at 2.45, 2 Al at 2.48, 2 Al at 2.52, 2 Al at 2.71, 1 Al at 2.77", "height_over_the_clean_slab's_outermost_atom_A": -0.35, "most_displaced_atom_of_the_slab": "Al, by 1.81 Å, with its neighbours 1 Pt at 2.45, 2 Al at 2.63 Å", "place": "in the place of the atom that it pushed out", "adatom's_Hirshfeld_moment_muB": 0.0, "change_in_the_work_function_eV": 0.04, "atoms_around_the_adatom_A": "Pt 0.00 0.00 0.00; Al -1.38 -0.79 1.87; Al 2.44 -0.28 0.35; Al 0.98 2.25 0.35; Al -0.53 1.38 -2.04; Al 0.93 -1.15 -2.04; Al 0.71 -2.59 0.37; Al -1.89 1.91 0.37; Al -1.89 -1.09 -1.71; Al 2.33 1.35 -1.99; Al -2.14 -2.90 0.48; Al -3.58 -0.40 0.48; Al -0.56 -3.56 -1.95; Al -3.36 1.29 -1.95"}, "other site 1": {"energy_over_the_lowest_site_eV": 0.074, "place": "an hcp hollow (above an atom of the second layer)", "nearest_neighbours_A": "3 Al at 2.35", "height_over_the_clean_slab's_outermost_atom_A": 1.55, "most_displaced_atom_of_the_slab": "Al, by 0.16 Å", "adatom's_Hirshfeld_moment_muB": 0.0, "change_in_the_work_function_eV": 0.09, "atoms_around_the_adatom_A": "Pt 0.00 0.00 0.00; Al 1.55 0.89 -1.52; Al -1.55 0.89 -1.52; Al 0.00 -1.79 -1.52; Al 0.00 3.29 -1.53; Al 2.85 -1.65 -1.53; Al -2.85 -1.65 -1.53; Al 0.00 0.00 -3.84"}}, "clean_surface": {"work_function_eV": {"r²SCAN+rVV10": 4.14, "PBEsol": 4.09, "RPBE": 3.94}}, "free_atom": {"moment_muB": {"r²SCAN+rVV10": 2.0, "PBEsol": 2.0, "RPBE": 2.0}, "has_fractional_occupations_in": ["PBEsol"]}, "run_times": ["r²SCAN+rVV10 relaxation of a bulk metal in the DFT code (1 atoms): 7 s on 8 vCPUs (AMD EPYC).", "r²SCAN+rVV10 relaxation of a clean slab (64 atoms): 74 s on 16 vCPUs (AMD EPYC).", "search for sites and paths on the learned potential PET-MAD-S v1.6.0 (65 atoms): 404 s on 8 vCPUs (AMD EPYC).", "r²SCAN+rVV10 single points that steer the search in the DFT code, 6 runs (65 atoms): 29 to 278 s each on 16 vCPUs (AMD EPYC 9755, Intel Xeon, Intel Xeon 6975P-C, Intel Xeon Platinum 8488C).", "search for sites and paths on the learned potential PET-MAD-S v1.6.0, corrected to the DFT points so far, 3 runs (65 atoms): 493 to 662 s each on 8 vCPUs (AMD EPYC).", "r²SCAN+rVV10 points that settle a minimum, and its search for lower states, in the DFT code, 3 runs (65 atoms): 165 to 700 s each on 16 vCPUs (AMD EPYC, Intel Xeon, Intel Xeon Platinum 8488C).", "r²SCAN+rVV10 points that settle a saddle, and its search for lower states, in the DFT code, 3 runs (65 atoms): 277 to 548 s each on 16 vCPUs (Intel Xeon, Intel Xeon 6975P-C).", "r²SCAN+rVV10 single point of a clean slab, with the search for lower states, in the DFT code (64 atoms): 110 s on 16 vCPUs (AMD EPYC).", "r²SCAN+rVV10 states of a free atom in the DFT code (1 atoms): 323 s on 8 vCPUs (AMD EPYC).", "r²SCAN+rVV10 single points for the adatom's vibrations in the DFT code, 2 runs (65 atoms): 202 to 344 s each on 16 vCPUs (Intel Xeon).", "PBEsol relaxation of a bulk metal in the DFT code (1 atoms): 5 s on 8 vCPUs (AMD EPYC).", "PBEsol relaxation of a clean slab, 2 runs (64 atoms): 7 to 40 s each on 16 vCPUs (AMD EPYC).", "PBEsol single point of a clean slab, with the search for lower states, in the DFT code (64 atoms): 60 s on 16 vCPUs (AMD EPYC).", "PBEsol states of a free atom in the DFT code (1 atoms): 16 s on 8 vCPUs (AMD EPYC).", "PBEsol points that settle a minimum, and its search for lower states, in the DFT code, 2 runs (65 atoms): 65 to 169 s each on 16 vCPUs (AMD EPYC, Intel Xeon).", "PBEsol points that settle a saddle, and its search for lower states, in the DFT code, 3 runs (65 atoms): 109 to 155 s each on 16 vCPUs (Intel Xeon).", "RPBE relaxation of a bulk metal in the DFT code (1 atoms): 6 s on 8 vCPUs (AMD EPYC).", "RPBE relaxation of a clean slab, 2 runs (64 atoms): 7 to 44 s each on 16 vCPUs (AMD EPYC).", "RPBE single point of a clean slab, with the search for lower states, in the DFT code (64 atoms): 57 s on 16 vCPUs (AMD EPYC).", "RPBE states of a free atom in the DFT code (1 atoms): 24 s on 8 vCPUs (AMD EPYC).", "RPBE points that settle a minimum, and its search for lower states, in the DFT code, 2 runs (65 atoms): 71 to 167 s each on 16 vCPUs (AMD EPYC, Intel Xeon).", "RPBE points that settle a saddle, and its search for lower states, in the DFT code, 3 runs (65 atoms): 75 to 202 s each on 16 vCPUs (AMD EPYC, Intel Xeon)."]}